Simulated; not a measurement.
{"formula": "LiYCoF6", "space_group": "P4_2nm", "property": "relaxed structure and formation energy", "method": {"name": "r²SCAN+U (U = 2.3 eV on Co)", "program": "dft", "known_error": "On oxides and halides with a U in our tests, it missed measured formation enthalpies by 0.03 eV per atom and volumes by 1% on average. Its competing phases and elements may have used any of our builds. Put on one zero, their energies agreed within 0.13 meV per atom in nine of ten, but about one magnetic run in fifty ended in another state."}, "notes": ["A learned potential took the relaxation's first steps, and DFT finished it. No distortion of lower symmetry was looked for, except any that an order of spins or orbitals brings, so the crystal may be unstable against one.", "The hull is built from a list of measured and predicted phases of these elements, in the same method. Most of those were relaxed by a learned potential and then loosely by DFT, which in a few left the potential's cell as it was.", "The energies of the metals with a U, and of O₂, F₂ and Cl₂, each have a shift that is fitted to measured formation enthalpies.", "In our tests on fluorides of Cr and Co, the method favoured the metal's higher valence by about 0.2 eV per metal atom, which bears on the energy above the hull.", "A label such as F1 counts that element's sites, in the structure's order.", "The formation energy is relative to bcc Li, hcp Y (ferromagnetic in r²SCAN, unlike the real metal; the moments lower that metal by about 40 meV per Y atom), Co's fitted energy and F₂'s fitted energy.", "Our list of phases has no other structure of this formula, so none was compared.", "In our tests on five chlorides and bromides, the gap in r²SCAN with a U was up to 1.5 eV too narrow. We have tested no fluoride, whose gap may be several eV too narrow.", "r²SCAN+U can choose the wrong magnetic order, or give one to a crystal that really has none."], "caution": "Some of these results are doubtful; see the notes after them.", "structure": {"cell": {"a": 4.859, "c": 9.687}, "sites": [["Li", "2a", 0, 0, 0], ["Y", "2a", 0, 0, 0.3365], ["Co", "2a", 0, 0, 0.6695], ["F", "4c", 0.1848, 0.1848, 0.8358], ["F", "4c", 0.2013, 0.2013, 0.5108], ["F", "4c", 0.2052, 0.2052, 0.165]], "relaxed_in": "r²SCAN+U (U = 2.3 eV on Co)", "before_relaxation": {"source": "a calculated one from the Alexandria database", "space_group": "P4_2nm", "cell": {"a": 4.935, "c": 9.806}, "sites": [["Li", "2a", 0, 0, 0], ["Y", "2a", 0, 0, 0.3369], ["Co", "2a", 0, 0, 0.6704], ["F", "4c", 0.1859, 0.1859, 0.8351], ["F", "4c", 0.1995, 0.1995, 0.5112], ["F", "4c", 0.2066, 0.2066, 0.1672]]}}, "values": {"formation_energy_eV_per_atom": -3.42, "energy_above_hull_meV_per_atom": 82, "band_gap_eV": 4.09, "gap_is_direct": true, "least_direct_gap_eV": 4.09, "density_g_per_cm3": 3.9, "volume_Å3_per_atom": 12.71, "magnetic_order": "ferromagnetic", "kind_of_order_is_decided_in_this_method": false, "net_moment_μB_per_formula_unit": 3.0, "dimensions_of_bonding": 3, "is_polar": true, "nearest_neighbours_Å": {"Co–F": 2.03, "Li–F": 2.04, "Y–F": 2.17}, "neighbours": {"Li": "6 F (2 at 2.04, 2 at 2.06 and 2 at 2.13 Å) [LiF₆ octahedron, angles 77 to 100°]", "Y": "6 F (2 at 2.17 and 4 at 2.18 Å) [YF₆ octahedron, angles 79 to 100°]", "Co": "6 F (2 at 2.03, 2 at 2.05 and 2 at 2.07 Å) [CoF₆ octahedron, angles 76 to 100°]", "F1": "1 Li at 2.04 Å, 1 Co at 2.05 Å and 1 Y at 2.17 Å", "F2": "1 Li at 2.06 Å, 1 Co at 2.07 Å and 1 Y at 2.18 Å", "F3": "1 Co at 2.03 Å, 1 Li at 2.13 Å and 1 Y at 2.18 Å"}, "shortest_distances_of_other_pairs_Å": {"Li–Co": 3.2, "Y–Co": 3.23, "Li–Y": 3.26}, "lowest_mixture_of_other_formulas": [{"formula": "LiYF4", "space_group": "I4_1/a", "share_of_atoms": 0.667, "formation_energy_eV_per_atom": -4.072, "structure_is_from": "the Materials Project"}, {"formula": "CoF2", "space_group": "P4_2/mnm", "share_of_atoms": 0.333, "formation_energy_eV_per_atom": -2.363, "structure_is_from": "the Materials Project"}], "energy_above_that_mixture_meV_per_atom": 82}, "notes_on_the_results": {"notes": ["Another state ties with parallel spins, which are shown by convention.", "The lowest orders that were compared lie within 1 meV per magnetic atom of each other, so in this method the crystal would order only below about 10 K, if at all, unless other pairs of spins couple more strongly.", "Through its 6 F, Li shares edges with 1 Y and 1 Co, and corners with 4 Y and 4 Co. Through its 6 F, Y shares edges with 1 Li and 1 Co, and corners with 4 Li and 4 Co. Through its 6 F, Co shares edges with 1 Li and 1 Y, and corners with 4 Li and 4 Y.", "The magnetic order is undecided, since the lowest states are too close to rank with confidence.", "Occupations of the d shells' natural orbitals, out of 1 for each spin, with U = 2.3 eV on Co: Co, majority 1.00 × 5 and minority 1.00 × 2, 0.09, 0.08, 0.03.", "The electrons with a U may settle in several states, and this is the lowest that a search found in this cell.", "The band gap is direct, at a point near k = (0.17, 0, 0). Both edges of the gap belong to the minority spin. The valence bands are as high at Z, to within 0.01 eV. The conduction bands are as low at a point near k = (0.25, 0.25, 0), to within 0.01 eV. Here k is in the reciprocal axes of the conventional cell."]}, "run_times": {"relaxation_and_ground_state": ["The learned potential PET-OMat, first guess at the structure, which DFT may not use (18 atoms): 9 s on 4 vCPUs (AMD EPYC).", "r²SCAN+U single point, 13 runs: from 9 s (18 atoms, 32 k-points, light settings) to 59 s (36 atoms, 18 k-points, spin-polarised, light settings) on 4 vCPUs (Intel Xeon), summing to 5.6 min.", "r²SCAN+U single point, 4 runs (spin-polarised): from 16 s (18 atoms, 192 k-points) to 71 s (36 atoms, 96 k-points) on 16 vCPUs (Intel Xeon), summing to 2.3 min.", "r²SCAN+U search for the lowest filling of the orbitals, 2 runs (18 atoms, 18 k-points, spin-polarised, light settings): 17 s to 3.3 min each on 4 vCPUs (Intel Xeon).", "r²SCAN+U relaxation (18 atoms, 75 k-points, spin-polarised, 5 steps): 27 s on 16 vCPUs (Intel Xeon).", "r²SCAN+U single point with band energies, 2 runs (18 atoms, 192 k-points, spin-polarised): 23 s (bands at 24 k-points) and 29 s (bands at 48 k-points) on 16 vCPUs (Intel Xeon).", "Together these used 95 vCPU-minutes."]}}